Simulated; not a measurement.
{"stack_from_the_bottom_up": "MoSi2(110) | 4 atomic planes of Ti(0001) | MoSi2(110)", "subject": "The electrical resistance and the adhesion of a thin crystalline layer between two conductors, as at the floor of a via in a chip's wiring.", "series": ["Conductors on both sides of 4 atomic planes of Ti(0001) (what changes is the conductor, and with it the match of the lattices)", "Liners between two crystals of MoSi2(110) (what changes is the liner, which is one sheet, a film of about 1 nm, or a few such films)"], "method": {"structure": "Plane-wave PAW r²SCAN in our DFT code, at 0 K, with a smooth cutoff centred on 450 eV and no spin–orbit coupling. The slab has 118 atoms and 53 Å², with vacuum beyond it and a dipole correction. Its crystals share one plane lattice, at which each bulk was relaxed along the normal. Each lead's outer planes keep that bulk's spacing, and the upper ones move as one block. The rest was relaxed with 16 k-points in the plane and 0.2 eV of Gaussian smearing, without spin.", "search": "The learned potentials PET-MAD-XS and PET-MAD proposed forms, in 360 relaxations and short anneals. Those varied each crystal's translation and twin, and the number of each lead's atoms at its face (by whole formula units), which come from or go to its bulk. 2 of 2 independent searches ended within 0.01 J/m² of PET-MAD's lowest. r²SCAN relaxed 3 forms, and the lowest that kept both leads' crystals whole is given. The faces, their terminations and orientation, and the repeat were chosen, and not searched. The interfaces were kept sharp, so mixing and reaction weren't tried.", "resistance": "Landauer transmission at zero bias between two semi-infinite perfect crystals, from plane-wave PAW DFT in our DFT code, in r²SCAN, PBEsol and LAK (the meta-GGA of Lebeda, Aschebrock and Kümmel), all on one structure. The junction's potential comes from a slab of 208 atoms, with about 15 Å or more of each crystal, k-points that span 38 Å or more, a Gaussian smearing of 0.1 eV and no search for lower electronic states. Each crystal's potential comes from a bulk run of its own. The plane waves fade out smoothly around 450 eV in r²SCAN, 330 eV in PBEsol and 570 eV in LAK. The conductance per area, G, is averaged over the electrons' energies at 300 K, with the atoms at rest, and is summed over 1,474 inequivalent k-points in r²SCAN, which the program refined. With G₁ and G₂ the perfect crystals' ballistic conductances, the specific resistance is 1/G − (1/G₁ + 1/G₂)/2, a formula that takes the arriving electrons' directions to be randomised. 1 fΩ m² is 10⁻¹⁵ Ω m².", "adhesion": "The work of adhesion parts two materials. A bare lead is left with a perfect, pure face, for which any atoms come from or go to its bulk, and a film stays on its other side. The stack has the same layers from both ends, so only its upper side was parted. Each half keeps the stack's plane lattice, and was shaken and relaxed by r²SCAN, with no search for reconstructions. The energies are single points with 36 k-points and 0.15 eV of smearing, extrapolated to none, each with a search for lower electronic states, which tries other magnetic orders in r²SCAN only. PBEsol and RPBE use r²SCAN's structures, scaled evenly to their own mean volume of the two leads."}, "checks_and_errors": {"resistance": "This method missed its lab check. On sharp joins of 27 pairs of elemental metals, the main method differed from the resistances measured in cold, mostly sputtered multilayers by a factor of 1.8 on average, with 16 too high, and several off by over threefold. A magnet counted by a quarter of the sum of its two spins' resistances. Without the 4 pairs that mix most in those samples the mean factor was 1.6. Where two pairs' measurements differ by over 75%, it ordered them rightly 83% of the time. Through a layer of h-BN it was many orders of magnitude under the one measurement, whose transferred sheet may not have been in clean contact. We found no usable measurement for a conducting liner, a residue or a compound's join. As a second code, SIESTA with TBtrans repeated 88 of our smaller junctions in PBEsol, on the same structures and by the same formula. Of those, 53 had a liner or residue, and 81 were drawn at random. It gave no result on 2 more. It hadn't finished 2 more. Our DFT code's whole resistance differed from SIESTA's by a median 1.9%, and by at most 17%.", "adhesion": "Works of adhesion missed our lab check, on 12 similar pairs, nearly all with Cu. Clean cells at 0 K differed from the measurements, most of which were made hot, by 99% of their size on average (10 too high).", "our_tests_of_these_stacks": "In 12 stacks, longer leads with refined k-points moved the resistance by under 4%, but by 9% through graphene. In eight, denser k-points moved the work by under 1%. Relaxing 4 Å more of each lead moved the work by up to 3%, and the resistance by up to 4% in six joins and by 5, 9 and 21% through three crystalline films. In 11 such stacks drawn at random, a search of twice the effort from another seed found a form over 0.01 J/m² lower once, by 0.08 J/m². The match matters more: Mo(001) | TiN(001) | Mo(001) had about three times the resistance and twice the adhesion with Mo[100] along TiN[110], atom for atom, as with their cube axes aligned, at 8:9 cells. ", "limits": "The film has no vacancies or grain boundaries, and its atoms are at rest, so it lacks a real film's own resistivity, and its resistance needn't rise with its thickness. A real liner is often amorphous, off its formula or oxidised. A small repeat has no widely spaced misfit dislocations, and fixes the crystals' orientation and strain."}, "layers_in_r²SCAN": {"lower MoSi2": {"crystal": "C11b", "surface_cells": 3, "principal_strains_in_the_plane_percent": [-0.2, -0.3], "strain_along_the_normal_percent": 0.1}, "Ti": {"crystal": "hcp", "surface_cells": 7, "principal_strains_in_the_plane_percent": [0.6, 0.4], "height_from_its_lowest_atom_to_its_highest_A": 7.2, "mean_and_largest_distance_of_an_atom_from_its_crystal's_site_A": [0.1, 0.15], "least_angle_between_its_closest_rows_and_those_of_the_crystal_below_deg": 19}, "upper MoSi2": {"crystal": "C11b", "surface_cells": 3, "principal_strains_in_the_plane_percent": [-0.2, -0.3], "strain_along_the_normal_percent": 0.1, "least_angle_between_its_closest_rows_and_those_of_the_crystal_below_deg": 19}, "atoms_added_to_the_lower_and_the_upper_lead's_perfect_face": [0, 0]}, "resistance": {"by_method": {"r²SCAN": {"specific_resistance_fOhm_m2": 23.5, "conductance_per_fOhm_m2": 0.03094, "perfect_crystal's_ballistic_conductance_per_fOhm_m2": 0.113, "percent_of_channels_reflected": 72.7, "program's_estimate_of_the_k_sum's_error_in_the_conductance_percent": 1.0}, "PBEsol": {"specific_resistance_fOhm_m2": 20.9, "conductance_per_fOhm_m2": 0.03404, "perfect_crystal's_ballistic_conductance_per_fOhm_m2": 0.119, "percent_of_channels_reflected": 71.3, "change_in_the_resistance_on_every_other_k_point_percent": 0.1}, "LAK": {"specific_resistance_fOhm_m2": 27.6, "conductance_per_fOhm_m2": 0.0269, "perfect_crystal's_ballistic_conductance_per_fOhm_m2": 0.104, "percent_of_channels_reflected": 74.2, "program's_estimate_of_the_k_sum's_error_in_the_conductance_percent": 1.0}}, "range_across_methods_as_percent_of_their_mean": 27.6, "what_it_adds_to_a_via_of_10_by_10_nm_in_r²SCAN_ohm": 235}, "adhesion": {"Ti | upper MoSi2": {"work_of_adhesion_J_m2": {"r²SCAN": 4.0, "PBEsol": 4.32, "RPBE": 3.55}, "work_functions_of_the_parted_faces_in_r²SCAN_eV": {"lower half": 3.99, "upper half": 4.12}}}, "with_copper_for_comparison": {"Cu(111) | 4 atomic planes of Ti(0001) | Cu(111)": {"specific_resistance_fOhm_m2": {"r²SCAN": 4.98, "PBEsol": 4.11, "LAK": 5.56}, "work_of_adhesion_J_m2": {"r²SCAN": 3.36, "PBEsol": 3.64, "RPBE": 2.73}}}, "bonds_and_charges_in_r²SCAN": {"lower MoSi2 | Ti": {"spacing_of_the_two_first_layers_A": 2.3, "their_ranges_of_heights_A": [0.42, 0.22], "pairs_of_the_two_materials": {"Si-Ti": {"shortest_A": 2.45, "within_3.07_A": {"per_nm2": 24.6, "mean_A": 2.7}}, "Mo-Ti": {"shortest_A": 2.62, "within_3.48_A": {"per_nm2": 17.0, "mean_A": 3.03}}}, "atoms_at_the_interface": {"lower MoSi2": {"Si": {"atoms": 6}, "Mo": {"atoms": 3}}, "Ti": {"Ti": {"atoms": 7}}}}, "Ti | upper MoSi2": {"spacing_of_the_two_first_layers_A": 2.3, "their_ranges_of_heights_A": [0.25, 0.44], "pairs_of_the_two_materials": {"Ti-Si": {"shortest_A": 2.44, "within_3.07_A": {"per_nm2": 24.6, "mean_A": 2.7}}, "Ti-Mo": {"shortest_A": 2.61, "within_3.48_A": {"per_nm2": 15.1, "mean_A": 2.99}}}, "atoms_at_the_interface": {"Ti": {"Ti": {"atoms": 7}}, "upper MoSi2": {"Mo": {"atoms": 3}, "Si": {"atoms": 6}}}}, "the leads' deeper relaxed planes": {"lower MoSi2": {"Si": {"atoms": 12}, "Mo": {"atoms": 6}}, "upper MoSi2": {"Mo": {"atoms": 6}, "Si": {"atoms": 12}}}}, "notes": ["In r²SCAN, PBEsol and LAK: a crystal has few channels. ", "r²SCAN found moments of up to 1.4 μB in the lower half, counting the slab's far faces.", "PBEsol found moments of up to 0.5 μB in the lower half, counting the slab's far faces.", "RPBE found moments of up to 1.1 μB in the lower half, counting the slab's far faces."], "structure": {"about": "The relaxed slab. Its first 18 atoms and its next 18 are perfect crystal, which the lower and the upper lead continue.", "cell_A": [[7.8012, 0.0, 0.0], [-3.9006, 6.7702, 0.0], [0.0, 0.0, 43.0]], "atoms_A": [["Si", -1.286, 2.257, 8.766], ["Si", 2.615, 0.0, 8.766], ["Si", 2.615, 4.513, 8.766], ["Si", 5.186, 4.513, 8.766], ["Si", 1.286, 2.257, 8.766], ["Si", 5.186, 0.0, 8.766], ["Mo", 3.901, 2.257, 8.766], ["Mo", 0.0, 0.0, 8.766], ["Mo", 0.0, 4.513, 8.766], ["Si", -1.286, 4.513, 6.5], ["Si", 2.615, 2.257, 6.5], ["Si", 6.516, 0.0, 6.5], ["Si", 1.286, 0.0, 6.5], ["Si", 1.286, 4.513, 6.5], ["Si", 5.186, 2.257, 6.5], ["Mo", 3.901, 4.513, 6.5], ["Mo", 0.0, 2.257, 6.5], ["Mo", 3.901, 0.0, 6.5], ["Mo", 6.685, 1.322, 33.878], ["Mo", 2.784, 3.578, 33.878], ["Mo", -1.117, 5.835, 33.878], ["Si", 1.499, 5.835, 33.878], ["Si", 1.499, 1.322, 33.878], ["Si", 5.399, 3.578, 33.878], ["Si", 4.07, 1.322, 33.878], ["Si", 0.169, 3.578, 33.878], ["Si", 4.07, 5.835, 33.878], ["Mo", -1.117, 3.578, 36.144], ["Mo", 2.784, 5.835, 36.144], ["Mo", 2.784, 1.322, 36.144], ["Si", 5.399, 1.322, 36.144], ["Si", 1.499, 3.578, 36.144], ["Si", -2.402, 5.835, 36.144], ["Si", 4.07, 3.578, 36.144], ["Si", 0.169, 5.835, 36.144], ["Si", 0.169, 1.322, 36.144], ["Si", 2.584, 2.259, 15.282], ["Si", 6.516, -0.005, 15.7], ["Si", -1.298, 4.502, 15.679], ["Si", 1.237, 4.423, 15.606], ["Si", 5.141, 2.331, 15.601], ["Si", 1.373, 0.031, 15.653], ["Mo", 0.0, 2.206, 15.503], ["Mo", 3.939, 0.027, 15.505], ["Mo", 3.849, 4.525, 15.515], ["Si", 2.606, 4.52, 13.306], ["Si", 6.495, 2.253, 13.324], ["Si", -1.29, 6.76, 13.314], ["Si", 5.209, -0.002, 13.325], ["Si", -2.603, 4.523, 13.335], ["Si", 1.262, 2.246, 13.234], ["Mo", -0.005, 4.509, 13.314], ["Mo", 3.917, 2.261, 13.245], ["Mo", 0.003, -0.006, 13.296], ["Si", 6.514, -0.004, 11.05], ["Si", -1.29, 4.516, 11.045], ["Si", 2.613, 2.256, 11.018], ["Si", 5.198, 2.257, 11.018], ["Si", 1.288, -0.004, 11.044], ["Si", 1.288, 4.517, 11.039], ["Mo", 3.903, -0.003, 11.022], ["Mo", 3.901, 4.512, 11.021], ["Mo", -0.003, 2.26, 11.016], ["Ti", -0.161, 3.287, 17.883], ["Ti", 4.848, 4.008, 17.888], ["Ti", 2.108, 5.189, 17.873], ["Ti", -0.93, 6.065, 17.87], ["Ti", 0.255, 0.305, 17.942], ["Ti", 5.37, 1.147, 17.854], ["Ti", 2.569, 2.177, 17.727], ["Ti", 1.511, 3.485, 20.134], ["Ti", -1.328, 4.473, 20.211], ["Ti", 3.707, 5.444, 20.159], ["Ti", 0.908, 6.343, 20.113], ["Ti", 2.024, 0.654, 20.164], ["Ti", -0.822, 1.61, 20.126], ["Ti", 4.189, 2.489, 20.112], ["Ti", -0.153, 3.178, 22.504], ["Ti", 4.82, 4.114, 22.484], ["Ti", 1.968, 5.078, 22.548], ["Ti", -0.787, 6.137, 22.498], ["Ti", 0.311, 0.234, 22.5], ["Ti", 5.336, 1.253, 22.409], ["Ti", 2.546, 2.258, 22.529], ["Ti", 1.447, 3.463, 24.929], ["Ti", -1.282, 4.588, 24.761], ["Ti", 3.746, 5.341, 24.771], ["Ti", 0.916, 6.55, 24.742], ["Ti", 1.873, 0.599, 24.796], ["Ti", -0.86, 1.542, 24.682], ["Ti", 4.319, 2.486, 24.751], ["Mo", 2.825, 1.344, 27.141], ["Mo", -1.116, 3.527, 27.14], ["Mo", 2.731, 5.843, 27.138], ["Si", -2.417, 5.818, 26.968], ["Si", 5.398, 1.311, 26.924], ["Si", 1.466, 3.587, 27.364], ["Si", 0.258, 1.352, 26.984], ["Si", 4.023, 3.643, 27.031], ["Si", 0.121, 5.75, 27.035], ["Mo", 2.801, 3.586, 29.399], ["Mo", -1.123, 5.83, 29.337], ["Mo", 6.686, 1.315, 29.353], ["Si", 1.494, 1.313, 29.326], ["Si", 5.38, 3.573, 29.314], ["Si", 1.485, 5.843, 29.34], ["Si", 0.145, 3.569, 29.411], ["Si", 4.081, 5.845, 29.307], ["Si", 4.092, 1.32, 29.315], ["Mo", 2.784, 5.834, 31.626], ["Mo", 2.786, 1.32, 31.624], ["Mo", -1.121, 3.582, 31.63], ["Si", 1.496, 3.578, 31.624], ["Si", -2.408, 5.838, 31.597], ["Si", 5.396, 1.319, 31.592], ["Si", 0.171, 5.839, 31.604], ["Si", 0.172, 1.317, 31.598], ["Si", 4.082, 3.578, 31.624]]}, "run_times": ["r²SCAN relaxation of a bulk crystal, in our DFT code (3 atoms): 11 s on 16 vCPUs (AMD EPYC).", "r²SCAN relaxation of a bulk crystal, in our DFT code (2 atoms): 5 s on 8 vCPUs (AMD EPYC).", "r²SCAN relaxation of the bulk crystals on their common plane lattice, in our DFT code (3 atoms): 131 s on 16 vCPUs (Intel Xeon).", "search for the stack's forms with the learned potentials PET-MAD-XS and PET-MAD, 2 runs (118 atoms): 480 to 665 s each on 16 vCPUs (AMD EPYC).", "r²SCAN relaxation of the stack, in our DFT code, 3 runs (118 atoms): 490 to 844 s each on 16 vCPUs (AMD EPYC, Intel Xeon).", "r²SCAN single point, in our DFT code (118 atoms): 60 s on one H100.", "r²SCAN relaxation of one of the parted halves, in our DFT code, 3 runs (45 to 73 atoms): 134 to 632 s each on 16 vCPUs (Intel Xeon).", "r²SCAN single point, in our DFT code, 3 runs (45 to 73 atoms): 970 to 4,926 s each on 16 vCPUs (Intel Xeon).", "PBEsol relaxation of a bulk crystal, in our DFT code (3 atoms): 13 s on 16 vCPUs (AMD EPYC).", "PBEsol single point, in our DFT code, 2 runs (45 to 73 atoms): 197 to 1,104 s each on 16 vCPUs (AMD EPYC, Intel Xeon).", "RPBE relaxation of a bulk crystal, in our DFT code (3 atoms): 14 s on 16 vCPUs (AMD EPYC).", "RPBE single point, in our DFT code, 2 runs (45 to 73 atoms): 335 to 1,140 s each on 16 vCPUs (Intel Xeon).", "PBEsol single point, in our DFT code (118 atoms): 37 s on one H100.", "RPBE single point, in our DFT code (118 atoms): 28 s on one H100.", "r²SCAN transmission in our DFT code, 2 runs (208 atoms): 76 to 583 s each on one H100.", "PBEsol transmission in our DFT code (208 atoms): 60 s on one H100.", "LAK transmission in our DFT code, 2 runs (208 atoms): 97 to 787 s each on one H100."]}